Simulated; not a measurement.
{"formula": "Hf3Cu4Ge4", "space_group": "Immm", "property": "relaxed structure and formation energy", "method": {"name": "r²SCAN", "program": "dft", "known_error": "On alloys and other crystals with few anions or none in our tests, it missed measured formation enthalpies by 0.05 eV per atom and volumes by 1.5% on average. Its competing phases and elements may have used any of our builds. Put on one zero, their energies agreed within 0.13 meV per atom in nine of ten, but about one magnetic run in fifty ended in another state."}, "notes": ["A learned potential took the relaxation's first steps, and DFT finished it. No distortion of lower symmetry was looked for, except any that an order of spins or orbitals brings, so the crystal may be unstable against one.", "The values with spin–orbit coupling rest on a further run, with no atom moved. All the others leave it out.", "The hull is built from a list of measured and predicted phases of these elements, in the same method. Most of those were relaxed by a learned potential and then loosely by DFT, which in a few left the potential's cell as it was.", "In our tests the cohesive energies of 22 transition metals missed by 0.4 eV per atom on average, and a compound carries its elements' errors in proportion.", "The states at the Fermi level are averaged over about 0.1 eV.", "A label such as Hf1 counts that element's sites, in the structure's order.", "The formation energy is relative to hcp Hf, fcc Cu and diamond Ge.", "Our list of phases has no other structure of this formula, so none was compared."], "structure": {"cell": {"a": 3.961, "b": 6.497, "c": 13.164}, "sites": [["Hf", "2a", 0, 0, 0], ["Hf", "4j", 0.5, 0, 0.3766], ["Cu", "8l", 0, 0.3061, 0.3279], ["Ge", "4h", 0, 0.2012, 0.5], ["Ge", "4i", 0, 0, 0.2158]], "relaxed_in": "r²SCAN", "before_relaxation": {"source": "a calculated one from the Alexandria database", "space_group": "Immm", "cell": {"a": 3.99, "b": 6.558, "c": 13.264}, "sites": [["Hf", "2a", 0, 0, 0], ["Hf", "4j", 0.5, 0, 0.3772], ["Cu", "8l", 0, 0.3057, 0.3281], ["Ge", "4h", 0, 0.2013, 0.5], ["Ge", "4i", 0, 0, 0.216]]}}, "values": {"formation_energy_eV_per_atom": -0.404, "energy_above_hull_meV_per_atom": 46, "cohesive_energy_eV_per_atom": 4.97, "band_gap_eV": 0.0, "states_at_fermi_level_per_eV_per_atom": 0.4, "unenhanced_sommerfeld_coefficient_mJ_per_K2_per_mol_of_atoms": 0.95, "density_g_per_cm3": 10.59, "volume_Å3_per_atom": 15.4, "magnetic_order": "none", "formation_energy_with_spin_orbit_eV_per_atom": -0.403, "band_gap_with_spin_orbit_eV": 0.0, "states_at_fermi_level_with_spin_orbit_per_eV_per_atom": 0.41, "dimensions_of_bonding": 3, "is_polar": false, "nearest_neighbours_Å": {"Cu–Ge": 2.37, "Hf–Ge": 2.77}, "neighbours": {"Hf1": "6 Ge (4 at 2.77 and 2 at 2.84 Å), 8 Cu at 3.26 Å and 4 Hf at 3.63 Å", "Hf2": "6 Ge (4 at 2.88 and 2 at 2.90 Å), 6 Cu (4 at 2.88 and 2 at 2.97 Å) and 3 Hf (1 at 3.25 and 2 at 3.63 Å) [2 more Ge at 3.47 Å]", "Cu": "4 Ge (1 at 2.37, 2 at 2.42 and 1 at 2.48 Å), 1 Cu at 2.52 Å and 5 Hf (2 at 2.88, 1 at 2.97 and 2 at 3.26 Å) [2 more Cu at 2.94 Å]", "Ge1": "2 Cu at 2.37 Å (147° apart), 1 Ge at 2.61 Å and 6 Hf (2 at 2.77 and 4 at 2.88 Å)", "Ge2": "6 Cu (4 at 2.42 and 2 at 2.48 Å) and 3 Hf (1 at 2.84 and 2 at 2.90 Å)"}, "lowest_mixture_of_other_formulas": [{"formula": "HfCuGe", "space_group": "I4/mmm", "share_of_atoms": 0.545, "formation_energy_eV_per_atom": -0.549, "structure_is_from": "the Materials Project"}, {"formula": "HfCuGe2", "space_group": "P4/nmm", "share_of_atoms": 0.364, "formation_energy_eV_per_atom": -0.414, "structure_is_from": "the Materials Project"}, {"formula": "Cu", "share_of_atoms": 0.091}], "energy_above_that_mixture_meV_per_atom": 46}, "notes_on_the_results": {"notes": ["The relaxed crystal is itself among the listed phases, one built by analogy with a form of Hf₃Cu₄Si₄.", "No lower state came from starting with parallel or opposed spins."]}, "run_times": {"relaxation_and_ground_state": ["The learned potential PET-MAD, first guess at the structure, which DFT may not use (11 atoms): 21 s on 4 vCPUs (AMD EPYC).", "r²SCAN single point, 9 runs (11 atoms): from 11 s (192 k-points, light settings) to 41 s (192 k-points, spin-polarised, light settings) on 4 vCPUs, summing to 3.2 min.", "r²SCAN single point, 4 runs (22 atoms, spin-polarised, light settings): from 25 s (96 k-points) to 34 s (120 k-points) on 16 vCPUs, summing to 1.9 min.", "r²SCAN relaxation, 2 runs (11 atoms): 19 s (240 k-points, 6 steps) and 20 s (540 k-points, 4 steps) on 16 vCPUs.", "r²SCAN single point with band energies (11 atoms, 240 k-points, bands at 210 k-points): 16 s on 16 vCPUs (AMD EPYC).", "r²SCAN single point with density of states (11 atoms, 135 k-points, 1,080-point k-mesh for the density of states): 12 s on 16 vCPUs (AMD EPYC).", "r²SCAN+SOC single point with density of states (11 atoms, 135 k-points, 1,080-point k-mesh for the density of states): 37 s on 16 vCPUs (AMD EPYC).", "Together these used 72 vCPU-minutes."]}}